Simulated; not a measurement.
{"material": "Hf₂Ga₃ on Si(111)", "family": "metallic compounds on silicon and germanium", "design": {"semiconductor": "Si", "face": "(111)", "contact": "Hf2Ga3"}, "name": "Hf₂Ga₃ on Si(111)", "semiconductor": "Si", "semiconductor_face": "(111)", "contact": "Hf2Ga3", "contact_structure": "relaxed from COD 1522706", "contact_space_group": "Fdd2", "spin": "none, so any magnetic order is left out", "terminating_element": null, "segregated_element": null, "method": "Periodic cells of alternating semiconductor and contact, each with two interfaces and its own orientation of the contact, which takes the strain. The learned potential PET-MAD chose each cell's endings and arrangement. Our DFT code then relaxed all but the semiconductor's middle in r²SCAN (PAW, 480 eV). A barrier joins r²SCAN's Fermi level to the bulk's HSE06 band edges through the electrostatic potential in that middle, with spin–orbit coupling in the valence edge. It and the interface energy are means of the cell's two interfaces. The interface energy is against the bulk semiconductor and the strained contact, whose strain energy is the learned potential's, at the chemical potentials given, which are in the middle of any range that is left free, and against the pure element for any added atoms. That with no reservoir has each cell at the potentials that favour it least, of those that the two crystals allow. A relaxation has settled once its forces are under 0.12 eV/Å and the next step promises under 0.03 eV, or once they are under 0.35 eV/Å and two steps have gained under 0.03 eV.", "check_against_measurements": {"summary": "This method failed its comparison with measurements on such contacts. Against published barriers of 12 compound contacts on Si and Ge, half of them sputtered nitrides and most with one reading, it was 0.30 eV off (root mean square). The difference between two contacts was 0.36 eV off, which is worse than the 0.26 eV of predicting none, and had the right sign in only 7 of 18 pairs that differ by 0.2 eV or more. Three of the nitrides, including the worst miss, had an amorphous layer at the interface, which the calculation lacks, but it fails without them too. SiGe and interface energies are unchecked. So these values are this method's, and aren't known to be a real contact's.", "properties": {}}, "notes": ["every interface is clean and at 0 K; the search lets the outer 3 to 4 Å of each crystal mix, which for a reactive metal can take up most or all of the contact, as that may be only 11 Å thick", "the search is short and can miss the lowest arrangement, and the barriers have no image lowering or band bending", "the k-mesh is shifted to leave out the zone's centre, so states at a band's very edge aren't sampled; a negative barrier means that the Fermi level lies in the band, and its size is rough", "VASP supplied the band edges' small steps from the k-mesh to the true extrema, and the spin–orbit shift"], "caution": "Some of these results are doubtful; see the notes after them.", "electron_barrier_eV": 0.38, "hole_barrier_eV": 0.74, "hse06_band_gap_eV": 1.12, "interface_energy_J_per_m2": 0.82, "interface_energy_with_no_reservoir_J_per_m2": 1.29, "values_are": "means over the cells", "cells_without_a_result": 0, "barrier_standard_error_eV": 0.07, "barrier_standard_error_is": "from the 0.14 eV by which such a contact's cells usually scatter", "chemical_potentials_against_the_elements_eV": {"Si": 0.0, "Hf": -0.7, "Ga": -0.47}, "cells": [{"contact_face": "(131)", "contact_strains_percent": [2.8, -6.2], "area_angstrom2": 102.5, "formula": "Ga46Hf40Si128", "electron_barrier_eV": 0.47, "hole_barrier_eV": 0.65, "interface_energy_J_per_m2": 0.72, "rough_electron_barriers_at_the_semiconductors_upper_and_lower_faces_from_the_field_in_its_middle_eV": [0.54, 0.4], "depth_of_the_deepest_atom_whose_bonding_differs_from_the_bulks_angstrom": 3.9, "k_mesh": [4, 4, 1], "largest_force_eV_per_angstrom": 0.068, "relaxation_settled": true, "thickest_mixed_layer_angstrom": 2.6, "contact_atoms": 86, "contact_atoms_over_3.6_angstrom_from_the_semiconductors": 51, "structure_from_the_learned_potential": {"lattice_angstrom": [[-1.923, 9.993, 0.0], [-9.616, -3.331, 0.0], [-0.556, -5.231, 39.435]], "species": ["Ga", "Ga", "Ga", "Ga", "Ga", "Ga", "Ga", "Ga", "Hf", "Hf", "Si", "Ga", "Ga", "Ga", "Hf", "Hf", "Hf", "Hf", "Hf", "Hf", "Si", "Si", "Si", "Si", "Si", "Si", "Si", "Hf", "Si", "Si", "Si", "Si", "Si", "Si", "Si", "Si", "Si", "Si", "Si", "Si", "Si", "Si", "Si", "Si", "Si", "Si", "Si", "Si", "Si", "Si", "Si", "Si", "Si", "Si", "Si", "Si", "Si", "Si", "Si", "Si", "Si", "Si", "Si", "Si", "Si", "Si", "Si", "Si", "Si", "Si", "Si", "Si", "Si", "Si", "Si", "Si", "Si", "Si", "Si", "Si", "Si", "Si", "Si", "Si", "Si", "Si", "Si", "Si", "Si", "Si", "Si", "Si", "Si", "Si", "Si", "Si", "Si", "Si", "Si", "Si", "Si", "Si", "Si", "Si", "Si", "Si", "Si", "Si", "Si", "Si", "Si", "Si", "Si", "Si", "Si", "Si", "Si", "Si", "Si", "Si", "Si", "Si", "Si", "Si", "Si", "Si", "Si", "Si", "Si", "Si", "Si", "Si", "Si", "Si", "Si", "Si", "Si", "Si", "Si", "Si", "Hf", "Si", "Si", "Si", "Si", "Si", "Si", "Si", "Hf", "Hf", "Hf", "Hf", "Hf", "Hf", "Ga", "Ga", "Ga", "Si", "Ga", "Ga", "Ga", "Ga", "Hf", "Hf", "Ga", "Ga", "Ga", "Ga", "Hf", "Hf", "Hf", "Hf", "Hf", "Hf", "Ga", "Ga", "Ga", "Ga", "Ga", "Ga", "Ga", "Ga", "Hf", "Hf", "Ga", "Ga", "Ga", "Ga", "Hf", "Hf", "Hf", "Hf", "Hf", "Hf", "Ga", "Ga", "Ga", "Ga", "Ga", "Ga", "Ga", "Ga", "Hf", "Hf", "Ga", "Ga", "Ga", "Ga", "Hf", "Hf", "Hf", "Hf", "Hf", "Hf"], "cartesian_positions_angstrom": [[-7.606, -2.192, -17.345], [-8.427, 2.84, -17.104], [-4.096, 7.872, -16.979], [-3.035, 2.912, -16.914], [-3.658, 5.376, -16.846], [-2.7, 0.398, -16.857], [-6.144, 6.193, -16.565], [-5.097, 1.295, -16.547], [-2.015, 9.654, -16.049], [-10.526, 1.369, -16.013], [-9.988, 4.216, -15.759], [-6.334, -0.698, -15.763], [-8.972, -0.938, -15.639], [-7.262, 4.289, -14.927], [-8.448, 6.738, -14.894], [-5.6, 8.741, -14.813], [-4.455, 3.813, -14.689], [-2.87, 6.898, -14.657], [-7.247, 1.589, -14.582], [-1.942, 1.891, -14.537], [-5.671, 6.168, -13.875], [-4.498, 1.294, -13.764], [-10.634, 5.473, -13.703], [-2.102, 4.553, -13.578], [-3.347, 9.411, -13.57], [-9.479, 0.26, -13.525], [-5.963, -0.561, -13.404], [-9.588, 3.015, -13.308], [-7.561, 2.143, -11.634], [-5.737, 5.609, -11.534], [-3.864, 2.144, -11.506], [-9.635, 5.512, -11.474], [-9.603, -1.01, -11.436], [-1.946, 5.487, -11.367], [-3.814, 8.952, -11.324], [-5.827, -1.114, -11.173], [-5.745, 3.362, -10.727], [-7.685, 6.601, -10.652], [-3.838, 6.696, -10.635], [-9.53, 3.253, -10.629], [-9.573, -3.271, -10.618], [-1.96, 3.26, -10.582], [-3.856, 0.001, -10.531], [-7.722, 0.063, -10.502], [-5.751, 3.345, -8.329], [-7.696, 6.639, -8.275], [-3.833, 6.667, -8.268], [-9.597, 3.314, -8.258], [-9.58, -3.299, -8.25], [-1.947, 3.305, -8.228], [-3.839, -0.002, -8.194], [-7.699, 0.024, -8.182], [-1.909, 7.786, -7.486], [-7.669, 4.428, -7.477], [-5.768, 7.754, -7.468], [-3.853, 4.447, -7.468], [-5.761, 1.143, -7.46], [-9.641, 1.098, -7.451], [-7.667, -2.211, -7.45], [-1.908, 1.097, -7.442], [-7.693, -2.221, -5.104], [-9.616, 1.11, -5.104], [-5.77, 7.773, -5.104], [-5.77, 1.11, -5.104], [-7.693, 4.442, -5.104], [-1.923, 7.773, -5.104], [-1.923, 1.11, -5.104], [-3.846, 4.442, -5.104], [-5.77, -1.11, -4.318], [-7.693, 2.221, -4.318], [-3.846, 8.883, -4.318], [-3.846, 2.221, -4.318], [-5.77, 5.552, -4.318], [-9.616, 5.552, -4.318], [-9.616, -1.11, -4.318], [-1.923, 5.552, -4.318], [-5.77, -1.11, -1.963], [-7.693, 2.221, -1.963], [-3.846, 8.883, -1.963], [-3.846, 2.221, -1.963], [-5.77, 5.552, -1.963], [-9.616, 5.552, -1.963], [-9.616, -1.11, -1.963], [-1.923, 5.552, -1.963], [-3.846, 0.0, -1.178], [-5.77, 3.331, -1.178], [-1.923, 9.993, -1.178], [-1.923, 3.331, -1.178], [-3.846, 6.662, -1.178], [-7.693, 6.662, -1.178], [-7.693, 0.0, -1.178], [-9.616, 3.331, -1.178], [-3.846, 0.0, 1.178], [-5.77, 3.331, 1.178], [-1.923, 9.993, 1.178], [-1.923, 3.331, 1.178], [-3.846, 6.662, 1.178], [-7.693, 6.662, 1.178], [-7.693, 0.0, 1.178], [-9.616, 3.331, 1.178], [-1.923, 1.11, 1.963], [-3.846, 4.442, 1.963], [-7.693, -2.221, 1.963], [-9.616, 1.11, 1.963], [-1.923, 7.773, 1.963], [-5.77, 7.773, 1.963], [-5.77, 1.11, 1.963], [-7.693, 4.442, 1.963], [-1.923, 1.11, 4.318], [-3.846, 4.442, 4.318], [-7.693, -2.221, 4.318], [-9.616, 1.11, 4.318], [-1.923, 7.773, 4.318], [-5.77, 7.773, 4.318], [-5.77, 1.11, 4.318], [-7.693, 4.442, 4.318], [-9.616, -1.11, 5.104], [-1.923, 5.552, 5.104], [-5.77, -1.11, 5.104], [-7.693, 2.221, 5.104], [-9.616, 5.552, 5.104], [-3.846, 8.883, 5.104], [-3.846, 2.221, 5.104], [-5.77, 5.552, 5.104], [-3.835, 2.206, 7.436], [-5.812, -1.182, 7.398], [-9.55, 5.522, 7.415], [-3.805, 8.814, 7.462], [-9.63, -1.055, 7.473], [-7.786, 2.272, 7.488], [-5.754, 5.658, 7.523], [-1.906, 5.622, 7.566], [-9.562, -3.32, 7.998], [-5.788, 3.35, 8.096], [-3.856, -0.108, 8.138], [-7.655, 0.029, 8.214], [-1.955, 3.363, 8.349], [-7.74, 6.67, 8.473], [-9.616, 3.435, 8.538], [-3.804, 6.667, 8.532], [-4.31, 2.01, 10.159], [-11.02, 6.478, 10.233], [-5.605, 4.261, 10.334], [-4.395, -0.856, 10.311], [-7.833, 4.798, 10.337], [-6.652, -0.024, 10.367], [-1.802, 2.878, 10.694], [-3.076, 7.98, 10.774], [-3.21, 5.321, 11.205], [-8.261, 7.268, 11.372], [-10.044, 3.972, 11.406], [-2.166, 0.34, 11.562], [-8.924, -1.111, 11.619], [-7.242, 2.219, 11.738], [-9.982, 1.317, 11.825], [-5.528, 6.322, 12.335], [-10.968, 6.18, 12.549], [-4.583, 1.309, 12.695], [-5.125, 3.742, 12.76], [-4.173, -1.256, 12.733], [-7.688, 4.944, 12.936], [-6.596, -0.186, 13.053], [-2.551, 3.058, 13.453], [-3.524, 7.996, 13.547], [-1.786, 5.859, 13.623], [-0.794, 1.053, 13.833], [-8.731, 2.889, 14.012], [-7.719, -2.181, 14.028], [-8.986, 0.261, 14.612], [-9.91, 5.215, 14.803], [-6.991, 7.084, 14.771], [-6.076, 2.092, 14.853], [-3.453, 0.288, 14.949], [-4.393, 5.294, 14.936], [-6.183, -0.585, 15.593], [-7.136, 4.453, 15.549], [-2.687, 9.509, 15.925], [-1.688, 4.527, 15.875], [-1.342, 2.017, 16.057], [-2.287, 6.981, 15.996], [-3.768, 2.972, 16.196], [-4.732, 7.946, 16.209], [-8.34, -2.061, 16.858], [-9.278, 2.96, 16.859], [-7.621, 0.825, 17.027], [-8.49, 5.871, 17.084], [-4.903, 1.039, 17.33], [-5.847, 6.032, 17.332], [-6.107, 3.428, 17.994], [-5.137, -1.564, 18.001], [-2.246, 0.343, 18.146], [-3.201, 5.333, 18.116], [-10.189, 0.167, 18.278], [-11.137, 5.193, 18.283], [-3.319, 2.673, 18.85], [-4.262, 7.678, 18.846], [-7.488, -0.587, 19.249], [-8.452, 4.413, 19.237], [-8.105, 1.871, 19.347], [-9.041, 6.902, 19.373], [-10.528, 2.864, 19.477], [-9.54, -2.14, 19.543], [-5.46, 1.168, 20.139], [-6.428, 6.189, 20.157], [-4.718, 4.092, 20.303], [-3.762, -0.935, 20.325], [-2.034, 4.277, 20.6], [-2.989, 9.299, 20.641], [-3.182, 6.702, 21.307], [-2.221, 1.701, 21.352], [-9.01, 0.197, 21.546], [-9.991, 5.254, 21.464], [-7.274, 3.358, 21.554], [-6.338, -1.612, 21.665]]}, "structure_relaxed_in_r2scan": {"lattice_angstrom": [[-1.923, 9.993, 0.0], [-9.616, -3.331, 0.0], [-0.52, -5.288, 39.445]], "species": ["Ga", "Ga", "Ga", "Ga", "Ga", "Ga", "Ga", "Ga", "Hf", "Hf", "Si", "Ga", "Ga", "Ga", "Hf", "Hf", "Hf", "Hf", "Hf", "Hf", "Si", "Si", "Si", "Si", "Si", "Si", "Si", "Hf", "Si", "Si", "Si", "Si", "Si", "Si", "Si", "Si", "Si", "Si", "Si", "Si", "Si", "Si", "Si", "Si", "Si", "Si", "Si", "Si", "Si", "Si", "Si", "Si", "Si", "Si", "Si", "Si", "Si", "Si", "Si", "Si", "Si", "Si", "Si", "Si", "Si", "Si", "Si", "Si", "Si", "Si", "Si", "Si", "Si", "Si", "Si", "Si", "Si", "Si", "Si", "Si", "Si", "Si", "Si", "Si", "Si", "Si", "Si", "Si", "Si", "Si", "Si", "Si", "Si", "Si", "Si", "Si", "Si", "Si", "Si", "Si", "Si", "Si", "Si", "Si", "Si", "Si", "Si", "Si", "Si", "Si", "Si", "Si", "Si", "Si", "Si", "Si", "Si", "Si", "Si", "Si", "Si", "Si", "Si", "Si", "Si", "Si", "Si", "Si", "Si", "Si", "Si", "Si", "Si", "Si", "Si", "Si", "Si", "Si", "Si", "Si", "Hf", "Si", "Si", "Si", "Si", "Si", "Si", "Si", "Hf", "Hf", "Hf", "Hf", "Hf", "Hf", "Ga", "Ga", "Ga", "Si", "Ga", "Ga", "Ga", "Ga", "Hf", "Hf", "Ga", "Ga", "Ga", "Ga", "Hf", "Hf", "Hf", "Hf", "Hf", "Hf", "Ga", "Ga", "Ga", "Ga", "Ga", "Ga", "Ga", "Ga", "Hf", "Hf", "Ga", "Ga", "Ga", "Ga", "Hf", "Hf", "Hf", "Hf", "Hf", "Hf", "Ga", "Ga", "Ga", "Ga", "Ga", "Ga", "Ga", "Ga", "Hf", "Hf", "Ga", "Ga", "Ga", "Ga", "Hf", "Hf", "Hf", "Hf", "Hf", "Hf"], "cartesian_positions_angstrom": [[-7.578, -2.175, -17.371], [-8.409, 2.854, -17.111], [-4.081, 7.888, -16.943], [-3.018, 2.927, -16.941], [-3.627, 5.399, -16.848], [-2.699, 0.403, -16.834], [-6.104, 6.231, -16.598], [-5.084, 1.31, -16.62], [-1.987, 9.669, -16.067], [-10.483, 1.392, -15.973], [-9.973, 4.231, -15.758], [-6.307, -0.683, -15.736], [-8.924, -0.937, -15.65], [-7.232, 4.306, -15.037], [-8.408, 6.734, -14.934], [-5.561, 8.763, -14.752], [-4.443, 3.827, -14.73], [-2.86, 6.91, -14.588], [-7.204, 1.611, -14.558], [-1.904, 1.896, -14.565], [-5.644, 6.173, -13.876], [-4.422, 1.383, -13.677], [-10.6, 5.483, -13.718], [-2.094, 4.513, -13.579], [-3.271, 9.456, -13.567], [-9.483, 0.256, -13.527], [-5.903, -0.458, -13.385], [-9.572, 3.005, -13.329], [-7.566, 2.128, -11.631], [-5.755, 5.599, -11.542], [-3.895, 2.142, -11.412], [-9.65, 5.488, -11.465], [-9.62, -1.021, -11.438], [-1.939, 5.492, -11.4], [-3.832, 8.944, -11.336], [-5.839, -1.126, -11.171], [-5.781, 3.362, -10.704], [-7.702, 6.589, -10.665], [-3.845, 6.68, -10.66], [-9.51, 3.24, -10.619], [-9.592, -3.278, -10.611], [-1.969, 3.267, -10.579], [-3.869, -0.02, -10.508], [-7.735, 0.056, -10.498], [-5.772, 3.35, -8.317], [-7.712, 6.637, -8.282], [-3.84, 6.665, -8.284], [-9.619, 3.308, -8.248], [-9.583, -3.297, -8.246], [-1.956, 3.305, -8.23], [-3.843, -0.022, -8.182], [-7.707, 0.023, -8.177], [-1.925, 7.787, -7.488], [-7.69, 4.429, -7.474], [-5.777, 7.738, -7.467], [-3.863, 4.447, -7.47], [-5.765, 1.14, -7.46], [-9.65, 1.094, -7.446], [-7.672, -2.21, -7.448], [-1.914, 1.095, -7.444], [-7.693, -2.221, -5.104], [-9.616, 1.11, -5.104], [-5.77, 7.773, -5.104], [-5.77, 1.11, -5.104], [-7.693, 4.442, -5.104], [-1.923, 7.773, -5.104], [-1.923, 1.11, -5.104], [-3.846, 4.442, -5.104], [-5.77, -1.11, -4.318], [-7.693, 2.221, -4.318], [-3.846, 8.883, -4.318], [-3.846, 2.221, -4.318], [-5.77, 5.552, -4.318], [-9.616, 5.552, -4.318], [-9.616, -1.11, -4.318], [-1.923, 5.552, -4.318], [-5.77, -1.11, -1.963], [-7.693, 2.221, -1.963], [-3.846, 8.883, -1.963], [-3.846, 2.221, -1.963], [-5.77, 5.552, -1.963], [-9.616, 5.552, -1.963], [-9.616, -1.11, -1.963], [-1.923, 5.552, -1.963], [-3.846, 0.0, -1.178], [-5.77, 3.331, -1.178], [-1.923, 9.993, -1.178], [-1.923, 3.331, -1.178], [-3.846, 6.662, -1.178], [-7.693, 6.662, -1.178], [-7.693, 0.0, -1.178], [-9.616, 3.331, -1.178], [-3.846, 0.0, 1.178], [-5.77, 3.331, 1.178], [-1.923, 9.993, 1.178], [-1.923, 3.331, 1.178], [-3.846, 6.662, 1.178], [-7.693, 6.662, 1.178], [-7.693, 0.0, 1.178], [-9.616, 3.331, 1.178], [-1.923, 1.11, 1.963], [-3.846, 4.442, 1.963], [-7.693, -2.221, 1.963], [-9.616, 1.11, 1.963], [-1.923, 7.773, 1.963], [-5.77, 7.773, 1.963], [-5.77, 1.11, 1.963], [-7.693, 4.442, 1.963], [-1.923, 1.11, 4.318], [-3.846, 4.442, 4.318], [-7.693, -2.221, 4.318], [-9.616, 1.11, 4.318], [-1.923, 7.773, 4.318], [-5.77, 7.773, 4.318], [-5.77, 1.11, 4.318], [-7.693, 4.442, 4.318], [-9.616, -1.11, 5.104], [-1.923, 5.552, 5.104], [-5.77, -1.11, 5.104], [-7.693, 2.221, 5.104], [-9.616, 5.552, 5.104], [-3.846, 8.883, 5.104], [-3.846, 2.221, 5.104], [-5.77, 5.552, 5.104], [-3.831, 2.212, 7.435], [-5.802, -1.168, 7.398], [-9.537, 5.503, 7.418], [-3.794, 8.777, 7.476], [-9.616, -1.087, 7.464], [-7.813, 2.285, 7.491], [-5.785, 5.648, 7.493], [-1.932, 5.598, 7.562], [-9.55, -3.348, 7.996], [-5.813, 3.352, 8.128], [-3.822, -0.118, 8.149], [-7.657, 0.041, 8.184], [-1.926, 3.345, 8.347], [-7.748, 6.69, 8.442], [-9.668, 3.412, 8.538], [-3.855, 6.618, 8.547], [-4.29, 2.082, 10.126], [-10.971, 6.58, 10.237], [-5.515, 4.378, 10.311], [-4.459, -0.778, 10.305], [-7.737, 4.822, 10.461], [-6.706, 0.016, 10.363], [-1.774, 2.936, 10.691], [-2.961, 8.079, 10.802], [-3.159, 5.402, 11.166], [-8.284, 7.264, 11.338], [-9.99, 4.009, 11.409], [-2.133, 0.391, 11.512], [-8.921, -1.074, 11.662], [-7.267, 2.247, 11.717], [-9.981, 1.364, 11.886], [-5.477, 6.334, 12.379], [-10.984, 6.196, 12.561], [-4.548, 1.334, 12.68], [-5.102, 3.744, 12.666], [-4.138, -1.252, 12.666], [-7.643, 4.982, 13.035], [-6.548, -0.168, 13.083], [-2.542, 3.089, 13.447], [-3.517, 8.031, 13.572], [-1.782, 5.896, 13.649], [-0.819, 1.069, 13.839], [-8.725, 2.901, 14.012], [-7.7, -2.17, 14.032], [-8.972, 0.285, 14.606], [-9.915, 5.225, 14.828], [-6.958, 7.132, 14.768], [-6.07, 2.144, 14.818], [-3.461, 0.306, 14.918], [-4.414, 5.286, 14.927], [-6.175, -0.56, 15.609], [-7.114, 4.477, 15.573], [-2.686, 9.521, 15.916], [-1.685, 4.526, 15.875], [-1.335, 2.022, 16.056], [-2.313, 6.973, 15.998], [-3.745, 2.994, 16.217], [-4.727, 7.99, 16.228], [-8.305, -2.058, 16.84], [-9.267, 2.958, 16.854], [-7.587, 0.849, 17.049], [-8.46, 5.876, 17.109], [-4.873, 1.05, 17.316], [-5.81, 6.041, 17.32], [-6.086, 3.438, 18.012], [-5.117, -1.549, 17.996], [-2.233, 0.333, 18.165], [-3.189, 5.323, 18.131], [-10.178, 0.159, 18.285], [-11.125, 5.185, 18.268], [-3.29, 2.662, 18.855], [-4.23, 7.665, 18.85], [-7.47, -0.61, 19.247], [-8.442, 4.384, 19.25], [-8.094, 1.849, 19.371], [-9.017, 6.882, 19.384], [-10.515, 2.854, 19.455], [-9.509, -2.171, 19.528], [-5.422, 1.15, 20.122], [-6.369, 6.157, 20.13], [-4.666, 4.065, 20.339], [-3.735, -0.951, 20.324], [-1.978, 4.253, 20.609], [-2.953, 9.261, 20.655], [-3.139, 6.655, 21.302], [-2.183, 1.67, 21.326], [-8.96, 0.155, 21.557], [-9.949, 5.22, 21.48], [-7.233, 3.327, 21.578], [-6.298, -1.64, 21.658]]}}, {"contact_face": "(131)", "contact_strains_percent": [2.8, -6.2], "area_angstrom2": 102.5, "formula": "Ga40Hf36Si128", "electron_barrier_eV": 0.31, "hole_barrier_eV": 0.81, "interface_energy_J_per_m2": 0.82, "rough_electron_barriers_at_the_semiconductors_upper_and_lower_faces_from_the_field_in_its_middle_eV": [0.26, 0.37], "depth_of_the_deepest_atom_whose_bonding_differs_from_the_bulks_angstrom": 4.0, "k_mesh": [4, 4, 1], "largest_force_eV_per_angstrom": 0.071, "relaxation_settled": true, "thickest_mixed_layer_angstrom": 1.2, "contact_atoms": 76, "contact_atoms_over_3.6_angstrom_from_the_semiconductors": 44, "structure_from_the_learned_potential": {"lattice_angstrom": [[-1.923, 9.993, 0.0], [-9.616, -3.331, 0.0], [2.383, -0.112, 37.705]], "species": ["Ga", "Ga", "Ga", "Ga", "Ga", "Ga", "Ga", "Ga", "Hf", "Hf", "Ga", "Ga", "Ga", "Ga", "Hf", "Hf", "Hf", "Hf", "Hf", "Hf", "Si", "Si", "Si", "Si", "Si", "Si", "Si", "Si", "Hf", "Hf", "Si", "Si", "Si", "Si", "Si", "Si", "Si", "Si", "Si", "Si", "Si", "Si", "Si", "Si", "Si", "Si", "Si", "Si", "Si", "Si", "Si", "Si", "Si", "Si", "Si", "Si", "Si", "Si", "Si", "Si", "Si", "Si", "Si", "Si", "Si", "Si", "Si", "Si", "Si", "Si", "Si", "Si", "Si", "Si", "Si", "Si", "Si", "Si", "Si", "Si", "Si", "Si", "Si", "Si", "Si", "Si", "Si", "Si", "Si", "Si", "Si", "Si", "Si", "Si", "Si", "Si", "Si", "Si", "Si", "Si", "Si", "Si", "Si", "Si", "Si", "Si", "Si", "Si", "Si", "Si", "Si", "Si", "Si", "Si", "Si", "Si", "Si", "Si", "Si", "Si", "Si", "Si", "Si", "Si", "Si", "Si", "Si", "Si", "Si", "Si", "Si", "Si", "Si", "Si", "Si", "Si", "Si", "Si", "Si", "Si", "Si", "Si", "Hf", "Hf", "Si", "Si", "Si", "Si", "Si", "Si", "Si", "Ga", "Ga", "Si", "Hf", "Hf", "Ga", "Ga", "Hf", "Hf", "Hf", "Hf", "Hf", "Hf", "Ga", "Ga", "Ga", "Ga", "Ga", "Ga", "Ga", "Ga", "Hf", "Hf", "Ga", "Ga", "Ga", "Ga", "Hf", "Hf", "Hf", "Hf", "Hf", "Hf", "Ga", "Ga", "Ga", "Ga", "Ga", "Ga", "Ga", "Ga", "Hf", "Hf", "Ga", "Ga", "Ga", "Ga", "Hf", "Hf", "Hf", "Hf", "Hf", "Hf"], "cartesian_positions_angstrom": [[-2.365, 3.259, -17.574], [-3.4, 8.272, -17.523], [-7.844, 3.162, -17.139], [-6.891, -1.828, -17.123], [-8.231, 5.679, -17.049], [-7.255, 0.687, -17.039], [-5.817, 4.762, -16.832], [-4.839, -0.3, -16.772], [-10.884, 6.398, -16.269], [-9.89, 1.39, -16.194], [-1.964, 6.825, -16.115], [-3.658, 1.655, -15.976], [-0.973, 1.966, -15.908], [-4.676, 6.789, -15.808], [-3.517, 4.258, -15.164], [-7.26, 7.29, -14.935], [-6.384, 2.261, -14.851], [-8.996, 4.22, -14.797], [-7.966, -0.79, -14.731], [-2.459, -0.531, -14.618], [-6.079, 4.907, -14.018], [-1.931, 8.32, -13.988], [-1.48, 5.771, -13.887], [-5.314, -0.233, -13.784], [-0.259, 0.845, -13.785], [-9.539, 6.628, -13.651], [-8.76, 1.605, -13.612], [-3.939, 1.841, -13.577], [-1.454, 3.146, -13.245], [-3.941, 6.63, -13.212], [-3.931, 8.922, -11.626], [-5.859, 5.494, -11.53], [-5.706, -0.982, -11.494], [-7.749, 2.15, -11.49], [-9.596, 5.656, -11.44], [-1.87, 5.547, -11.432], [-9.53, -1.195, -11.329], [-3.797, 2.207, -11.262], [-5.802, 3.305, -10.683], [-7.66, 6.76, -10.676], [-9.578, 3.393, -10.666], [-1.984, 9.903, -10.611], [-3.911, 6.64, -10.588], [-7.648, -0.016, -10.572], [-1.857, 3.333, -10.519], [-3.806, -0.021, -10.524], [-5.797, 3.317, -8.298], [-7.684, 6.687, -8.295], [-9.6, 3.365, -8.289], [-1.928, 9.969, -8.257], [-3.852, 6.66, -8.236], [-7.671, -0.008, -8.228], [-3.832, -0.0, -8.198], [-1.896, 3.344, -8.183], [-7.684, 4.466, -7.478], [-3.87, 4.425, -7.479], [-7.693, -2.234, -7.469], [-9.581, 1.144, -7.466], [-1.913, 7.764, -7.463], [-5.761, 1.115, -7.452], [-5.776, 7.774, -7.451], [-1.904, 1.102, -7.448], [-7.693, -2.221, -5.104], [-9.616, 1.11, -5.104], [-5.77, 7.773, -5.104], [-5.77, 1.11, -5.104], [-7.693, 4.442, -5.104], [-1.923, 7.773, -5.104], [-1.923, 1.11, -5.104], [-3.846, 4.442, -5.104], [-5.77, -1.11, -4.318], [-7.693, 2.221, -4.318], [-3.846, 8.883, -4.318], [-3.846, 2.221, -4.318], [-5.77, 5.552, -4.318], [-9.616, 5.552, -4.318], [-9.616, -1.11, -4.318], [-1.923, 5.552, -4.318], [-5.77, -1.11, -1.963], [-7.693, 2.221, -1.963], [-3.846, 8.883, -1.963], [-3.846, 2.221, -1.963], [-5.77, 5.552, -1.963], [-9.616, 5.552, -1.963], [-9.616, -1.11, -1.963], [-1.923, 5.552, -1.963], [-3.846, 0.0, -1.178], [-5.77, 3.331, -1.178], [-1.923, 9.993, -1.178], [-1.923, 3.331, -1.178], [-3.846, 6.662, -1.178], [-7.693, 6.662, -1.178], [-7.693, 0.0, -1.178], [-9.616, 3.331, -1.178], [-3.846, 0.0, 1.178], [-5.77, 3.331, 1.178], [-1.923, 9.993, 1.178], [-1.923, 3.331, 1.178], [-3.846, 6.662, 1.178], [-7.693, 6.662, 1.178], [-7.693, 0.0, 1.178], [-9.616, 3.331, 1.178], [-1.923, 1.11, 1.963], [-3.846, 4.442, 1.963], [-7.693, -2.221, 1.963], [-9.616, 1.11, 1.963], [-1.923, 7.773, 1.963], [-5.77, 7.773, 1.963], [-5.77, 1.11, 1.963], [-7.693, 4.442, 1.963], [-1.923, 1.11, 4.318], [-3.846, 4.442, 4.318], [-7.693, -2.221, 4.318], [-9.616, 1.11, 4.318], [-1.923, 7.773, 4.318], [-5.77, 7.773, 4.318], [-5.77, 1.11, 4.318], [-7.693, 4.442, 4.318], [-9.616, -1.11, 5.104], [-1.923, 5.552, 5.104], [-5.77, -1.11, 5.104], [-7.693, 2.221, 5.104], [-9.616, 5.552, 5.104], [-3.846, 8.883, 5.104], [-3.846, 2.221, 5.104], [-5.77, 5.552, 5.104], [-3.814, 8.894, 7.426], [-1.976, 5.556, 7.423], [-5.787, -1.155, 7.422], [-9.556, 5.525, 7.465], [-7.715, 2.238, 7.469], [-5.748, 5.59, 7.439], [-3.863, 2.249, 7.494], [-9.622, -1.07, 7.561], [-9.691, 3.294, 8.215], [-11.461, 6.656, 8.265], [-7.621, 0.033, 8.271], [-3.91, -0.046, 8.27], [-3.843, 6.633, 8.325], [-5.834, 3.409, 8.32], [-1.968, 3.401, 8.377], [-7.628, 6.672, 8.356], [-3.992, 8.709, 10.049], [-4.297, 1.92, 10.205], [-10.825, 6.339, 10.531], [-9.944, 3.204, 10.521], [-6.336, 6.957, 10.483], [-6.929, 0.248, 10.526], [-5.651, 4.334, 10.588], [-4.657, -0.674, 10.784], [-2.156, 3.69, 10.743], [-8.563, 5.109, 11.003], [-1.759, 1.262, 11.036], [-4.03, 6.166, 11.193], [-6.738, -2.251, 11.627], [-7.484, 2.64, 11.65], [-9.263, -0.319, 11.796], [-2.143, 7.787, 12.025], [-1.165, 5.305, 12.676], [-4.087, 3.676, 12.706], [-5.022, 8.554, 12.856], [-9.759, -2.937, 12.919], [-6.607, 5.529, 12.922], [-5.626, 0.512, 13.014], [-2.884, 1.34, 13.452], [-3.876, 6.276, 13.689], [-9.325, 6.147, 13.882], [-8.384, 1.185, 13.902], [-8.828, 3.715, 13.907], [-7.811, -1.25, 14.014], [-7.336, 7.782, 14.26], [-6.361, 2.829, 14.264], [-0.752, 2.742, 14.904], [-1.764, 7.756, 14.87], [-1.638, -0.145, 15.122], [-2.496, 4.776, 15.037], [-4.241, -0.303, 15.341], [-5.175, 4.694, 15.357], [-4.976, 7.29, 16.039], [-3.981, 2.28, 15.979], [-6.881, 0.38, 16.16], [-7.85, 5.361, 16.138], [-8.558, -2.802, 16.305], [-9.51, 2.205, 16.295], [-5.812, -1.962, 16.876], [-6.761, 3.036, 16.867], [-1.639, 1.306, 17.26], [-2.602, 6.293, 17.219], [-2.961, 8.814, 17.367], [-2.002, 3.818, 17.359], [-10.146, 4.524, 17.515], [-9.172, -0.469, 17.537], [-3.661, -0.47, 18.183], [-4.629, 4.526, 18.189], [-6.349, 6.626, 18.373], [-5.35, 1.642, 18.348], [-9.024, 6.436, 18.642], [-8.038, 1.448, 18.663], [-7.818, 4.046, 19.299], [-6.873, -0.966, 19.354], [-0.109, 0.481, 19.466], [-1.113, 5.486, 19.464], [-3.77, 7.303, 19.588], [-2.799, 2.316, 19.604]]}, "structure_relaxed_in_r2scan": {"lattice_angstrom": [[-1.923, 9.993, 0.0], [-9.616, -3.331, 0.0], [2.327, -0.05, 37.721]], "species": ["Ga", "Ga", "Ga", "Ga", "Ga", "Ga", "Ga", "Ga", "Hf", "Hf", "Ga", "Ga", "Ga", "Ga", "Hf", "Hf", "Hf", "Hf", "Hf", "Hf", "Si", "Si", "Si", "Si", "Si", "Si", "Si", "Si", "Hf", "Hf", "Si", "Si", "Si", "Si", "Si", "Si", "Si", "Si", "Si", "Si", "Si", "Si", "Si", "Si", "Si", "Si", "Si", "Si", "Si", "Si", "Si", "Si", "Si", "Si", "Si", "Si", "Si", "Si", "Si", "Si", "Si", "Si", "Si", "Si", "Si", "Si", "Si", "Si", "Si", "Si", "Si", "Si", "Si", "Si", "Si", "Si", "Si", "Si", "Si", "Si", "Si", "Si", "Si", "Si", "Si", "Si", "Si", "Si", "Si", "Si", "Si", "Si", "Si", "Si", "Si", "Si", "Si", "Si", "Si", "Si", "Si", "Si", "Si", "Si", "Si", "Si", "Si", "Si", "Si", "Si", "Si", "Si", "Si", "Si", "Si", "Si", "Si", "Si", "Si", "Si", "Si", "Si", "Si", "Si", "Si", "Si", "Si", "Si", "Si", "Si", "Si", "Si", "Si", "Si", "Si", "Si", "Si", "Si", "Si", "Si", "Si", "Si", "Hf", "Hf", "Si", "Si", "Si", "Si", "Si", "Si", "Si", "Ga", "Ga", "Si", "Hf", "Hf", "Ga", "Ga", "Hf", "Hf", "Hf", "Hf", "Hf", "Hf", "Ga", "Ga", "Ga", "Ga", "Ga", "Ga", "Ga", "Ga", "Hf", "Hf", "Ga", "Ga", "Ga", "Ga", "Hf", "Hf", "Hf", "Hf", "Hf", "Hf", "Ga", "Ga", "Ga", "Ga", "Ga", "Ga", "Ga", "Ga", "Hf", "Hf", "Ga", "Ga", "Ga", "Ga", "Hf", "Hf", "Hf", "Hf", "Hf", "Hf"], "cartesian_positions_angstrom": [[-2.349, 3.233, -17.574], [-3.383, 8.255, -17.505], [-7.828, 3.147, -17.142], [-6.858, -1.843, -17.136], [-8.224, 5.654, -17.055], [-7.214, 0.669, -17.03], [-5.823, 4.746, -16.841], [-4.791, -0.308, -16.792], [-10.868, 6.362, -16.288], [-9.864, 1.369, -16.208], [-1.947, 6.788, -16.131], [-3.563, 1.648, -15.949], [-0.91, 1.947, -15.941], [-4.696, 6.796, -15.807], [-3.524, 4.286, -15.178], [-7.28, 7.277, -14.956], [-6.378, 2.244, -14.881], [-8.949, 4.203, -14.773], [-7.975, -0.796, -14.723], [-2.488, -0.575, -14.595], [-6.079, 4.921, -14.026], [-1.906, 8.288, -14.006], [-1.414, 5.79, -13.897], [-5.314, -0.263, -13.788], [-0.27, 0.809, -13.785], [-9.574, 6.63, -13.645], [-8.75, 1.581, -13.6], [-4.008, 1.868, -13.563], [-1.483, 3.126, -13.291], [-3.92, 6.617, -13.218], [-3.95, 8.925, -11.638], [-5.852, 5.507, -11.534], [-5.72, -0.972, -11.472], [-7.791, 2.152, -11.453], [-9.616, 5.674, -11.424], [-1.907, 5.555, -11.418], [-9.556, -1.165, -11.343], [-3.825, 2.207, -11.26], [-5.825, 3.315, -10.684], [-7.658, 6.766, -10.676], [-9.618, 3.399, -10.653], [-2.017, 9.93, -10.62], [-3.906, 6.672, -10.576], [-7.671, -0.014, -10.564], [-1.884, 3.346, -10.521], [-3.814, -0.018, -10.505], [-5.807, 3.322, -8.298], [-7.679, 6.692, -8.294], [-9.612, 3.367, -8.283], [-1.936, 9.976, -8.261], [-3.854, 6.66, -8.226], [-7.679, -0.01, -8.223], [-3.835, 0.007, -8.185], [-1.903, 3.344, -8.185], [-7.692, 4.469, -7.478], [-3.875, 4.425, -7.479], [-7.695, -2.236, -7.47], [-9.588, 1.144, -7.466], [-1.919, 7.771, -7.461], [-5.771, 1.118, -7.45], [-5.775, 7.778, -7.448], [-1.906, 1.108, -7.447], [-7.693, -2.221, -5.104], [-9.616, 1.11, -5.104], [-5.77, 7.773, -5.104], [-5.77, 1.11, -5.104], [-7.693, 4.442, -5.104], [-1.923, 7.773, -5.104], [-1.923, 1.11, -5.104], [-3.846, 4.442, -5.104], [-5.77, -1.11, -4.318], [-7.693, 2.221, -4.318], [-3.846, 8.883, -4.318], [-3.846, 2.221, -4.318], [-5.77, 5.552, -4.318], [-9.616, 5.552, -4.318], [-9.616, -1.11, -4.318], [-1.923, 5.552, -4.318], [-5.77, -1.11, -1.963], [-7.693, 2.221, -1.963], [-3.846, 8.883, -1.963], [-3.846, 2.221, -1.963], [-5.77, 5.552, -1.963], [-9.616, 5.552, -1.963], [-9.616, -1.11, -1.963], [-1.923, 5.552, -1.963], [-3.846, 0.0, -1.178], [-5.77, 3.331, -1.178], [-1.923, 9.993, -1.178], [-1.923, 3.331, -1.178], [-3.846, 6.662, -1.178], [-7.693, 6.662, -1.178], [-7.693, 0.0, -1.178], [-9.616, 3.331, -1.178], [-3.846, 0.0, 1.178], [-5.77, 3.331, 1.178], [-1.923, 9.993, 1.178], [-1.923, 3.331, 1.178], [-3.846, 6.662, 1.178], [-7.693, 6.662, 1.178], [-7.693, 0.0, 1.178], [-9.616, 3.331, 1.178], [-1.923, 1.11, 1.963], [-3.846, 4.442, 1.963], [-7.693, -2.221, 1.963], [-9.616, 1.11, 1.963], [-1.923, 7.773, 1.963], [-5.77, 7.773, 1.963], [-5.77, 1.11, 1.963], [-7.693, 4.442, 1.963], [-1.923, 1.11, 4.318], [-3.846, 4.442, 4.318], [-7.693, -2.221, 4.318], [-9.616, 1.11, 4.318], [-1.923, 7.773, 4.318], [-5.77, 7.773, 4.318], [-5.77, 1.11, 4.318], [-7.693, 4.442, 4.318], [-9.616, -1.11, 5.104], [-1.923, 5.552, 5.104], [-5.77, -1.11, 5.104], [-7.693, 2.221, 5.104], [-9.616, 5.552, 5.104], [-3.846, 8.883, 5.104], [-3.846, 2.221, 5.104], [-5.77, 5.552, 5.104], [-3.815, 8.85, 7.41], [-1.986, 5.54, 7.42], [-5.771, -1.164, 7.424], [-9.566, 5.519, 7.455], [-7.714, 2.226, 7.473], [-5.736, 5.58, 7.437], [-3.854, 2.22, 7.487], [-9.62, -1.094, 7.563], [-9.695, 3.287, 8.202], [-11.466, 6.63, 8.278], [-7.618, 0.015, 8.265], [-3.888, -0.075, 8.288], [-3.839, 6.626, 8.322], [-5.83, 3.403, 8.333], [-1.955, 3.381, 8.382], [-7.63, 6.656, 8.343], [-3.958, 8.721, 10.042], [-4.215, 1.926, 10.197], [-10.849, 6.35, 10.539], [-9.936, 3.197, 10.522], [-6.304, 7.001, 10.468], [-7.024, 0.234, 10.536], [-5.554, 4.324, 10.609], [-4.657, -0.628, 10.782], [-2.079, 3.692, 10.757], [-8.548, 5.123, 11.009], [-1.708, 1.254, 11.054], [-4.087, 6.201, 11.23], [-6.718, -2.238, 11.604], [-7.427, 2.652, 11.618], [-9.268, -0.358, 11.82], [-2.122, 7.789, 12.057], [-1.145, 5.294, 12.69], [-4.054, 3.655, 12.746], [-5.042, 8.533, 12.864], [-9.739, -2.964, 12.952], [-6.585, 5.514, 12.918], [-5.605, 0.53, 13.023], [-2.855, 1.332, 13.485], [-3.88, 6.283, 13.718], [-9.298, 6.14, 13.86], [-8.361, 1.191, 13.878], [-8.801, 3.717, 13.875], [-7.779, -1.238, 13.976], [-7.323, 7.747, 14.292], [-6.342, 2.844, 14.265], [-0.748, 2.742, 14.879], [-1.746, 7.756, 14.862], [-1.647, -0.17, 15.139], [-2.48, 4.794, 15.059], [-4.249, -0.304, 15.346], [-5.175, 4.702, 15.364], [-4.983, 7.284, 16.084], [-4.003, 2.281, 16.017], [-6.88, 0.389, 16.163], [-7.864, 5.359, 16.128], [-8.567, -2.784, 16.282], [-9.506, 2.215, 16.303], [-5.836, -1.95, 16.88], [-6.788, 3.043, 16.881], [-1.641, 1.324, 17.251], [-2.606, 6.31, 17.225], [-2.958, 8.831, 17.383], [-1.996, 3.838, 17.366], [-10.164, 4.537, 17.538], [-9.171, -0.46, 17.519], [-3.699, -0.442, 18.178], [-4.651, 4.552, 18.178], [-6.392, 6.632, 18.387], [-5.389, 1.664, 18.386], [-9.056, 6.465, 18.637], [-8.085, 1.469, 18.68], [-7.852, 4.067, 19.285], [-6.89, -0.934, 19.35], [-0.122, 0.511, 19.457], [-1.164, 5.517, 19.483], [-3.801, 7.33, 19.591], [-2.796, 2.353, 19.635]]}}, {"contact_face": "(111)", "contact_strains_percent": [4.9, -6.2], "area_angstrom2": 76.9, "formula": "Ga39Hf31Si102", "electron_barrier_eV": 0.34, "hole_barrier_eV": 0.78, "interface_energy_J_per_m2": 0.85, "rough_electron_barriers_at_the_semiconductors_upper_and_lower_faces_from_the_field_in_its_middle_eV": [0.25, 0.43], "k_mesh": [4, 4, 1], "largest_force_eV_per_angstrom": 0.108, "relaxation_settled": true, "thickest_mixed_layer_angstrom": 1.4, "contact_atoms": 70, "contact_atoms_over_3.6_angstrom_from_the_semiconductors": 49, "structure_from_the_learned_potential": {"lattice_angstrom": [[-7.693, 0.0, 0.0], [1.923, -9.993, 0.0], [-1.811, 2.086, 42.46]], "species": ["Ga", "Ga", "Hf", "Hf", "Ga", "Ga", "Ga", "Ga", "Hf", "Hf", "Ga", "Hf", "Hf", "Ga", "Hf", "Hf", "Si", "Ga", "Si", "Si", "Si", "Si", "Hf", "Si", "Si", "Si", "Si", "Si", "Si", "Si", "Si", "Si", "Si", "Si", "Si", "Si", "Si", "Si", "Si", "Si", "Si", "Si", "Si", "Si", "Si", "Si", "Si", "Si", "Si", "Si", "Si", "Si", "Si", "Si", "Si", "Si", "Si", "Si", "Si", "Si", "Si", "Si", "Si", "Si", "Si", "Si", "Si", "Si", "Si", "Si", "Si", "Si", "Si", "Si", "Si", "Si", "Si", "Si", "Si", "Si", "Si", "Si", "Si", "Si", "Si", "Si", "Si", "Si", "Si", "Si", "Si", "Si", "Si", "Si", "Si", "Si", "Si", "Si", "Si", "Si", "Si", "Si", "Si", "Si", "Si", "Si", "Si", "Si", "Si", "Si", "Si", "Si", "Si", "Si", "Si", "Si", "Si", "Si", "Si", "Si", "Hf", "Hf", "Hf", "Hf", "Ga", "Ga", "Ga", "Hf", "Hf", "Ga", "Ga", "Ga", "Ga", "Ga", "Hf", "Hf", "Ga", "Ga", "Ga", "Ga", "Hf", "Hf", "Ga", "Ga", "Hf", "Hf", "Hf", "Hf", "Ga", "Ga", "Ga", "Ga", "Ga", "Ga", "Hf", "Hf", "Ga", "Ga", "Ga", "Ga", "Hf", "Hf", "Ga", "Ga", "Hf", "Hf", "Hf", "Hf", "Ga", "Ga", "Ga", "Ga"], "cartesian_positions_angstrom": [[-6.886, -2.999, -17.919], [-5.875, -7.995, -17.79], [0.356, -5.617, -17.585], [-0.639, -0.627, -17.585], [-2.412, -4.658, -17.488], [-2.005, -7.167, -17.466], [-1.44, -9.657, -17.41], [-3.028, -2.18, -17.388], [-4.879, -3.884, -16.054], [-3.754, -8.743, -15.977], [-6.29, -1.495, -15.722], [-0.946, -3.194, -15.649], [0.035, -8.066, -15.618], [-5.149, -6.47, -15.298], [-2.304, -5.983, -15.045], [-3.557, -1.027, -14.901], [0.424, -5.294, -14.805], [-0.784, -0.399, -14.81], [-1.926, -8.443, -13.84], [-3.337, -3.686, -13.814], [-5.608, -8.382, -13.719], [-5.788, -0.146, -13.56], [-6.279, -2.984, -13.362], [-1.405, -2.161, -13.251], [-1.911, -7.816, -11.535], [0.02, -4.412, -11.524], [-3.78, -4.358, -11.509], [-5.743, -7.809, -11.436], [-5.804, -1.013, -11.306], [-1.887, -1.174, -11.222], [0.016, -6.652, -10.749], [-3.815, -6.636, -10.747], [-5.744, -3.326, -10.61], [-3.822, 0.013, -10.585], [1.901, -9.961, -10.485], [-1.87, -3.391, -10.481], [0.005, -6.664, -8.341], [-3.84, -6.649, -8.338], [-5.762, -3.315, -8.245], [-3.836, 0.007, -8.231], [-0.005, 0.016, -8.163], [-1.925, -3.37, -8.165], [-5.767, -5.56, -7.5], [-3.836, -8.858, -7.467], [-1.915, -5.594, -7.463], [-0.006, -8.856, -7.451], [-0.003, -2.223, -7.45], [-3.838, -2.215, -7.449], [0.0, -2.221, -5.104], [0.0, -8.883, -5.104], [-3.846, -2.221, -5.104], [-3.846, -8.883, -5.104], [-5.77, -5.552, -5.104], [-1.923, -5.552, -5.104], [-5.77, -1.11, -4.318], [-5.77, -7.773, -4.318], [-1.923, -1.11, -4.318], [-1.923, -7.773, -4.318], [-3.846, -4.442, -4.318], [0.0, -4.442, -4.318], [-5.77, -1.11, -1.963], [-5.77, -7.773, -1.963], [-1.923, -1.11, -1.963], [-1.923, -7.773, -1.963], [-3.846, -4.442, -1.963], [0.0, -4.442, -1.963], [-3.846, 0.0, -1.178], [-3.846, -6.662, -1.178], [0.0, 0.0, -1.178], [0.0, -6.662, -1.178], [-1.923, -3.331, -1.178], [-5.77, -3.331, -1.178], [-3.846, 0.0, 1.178], [-3.846, -6.662, 1.178], [0.0, 0.0, 1.178], [0.0, -6.662, 1.178], [-1.923, -3.331, 1.178], [-5.77, -3.331, 1.178], [0.0, -8.883, 1.963], [-1.923, -5.552, 1.963], [-3.846, -8.883, 1.963], [-5.77, -5.552, 1.963], [0.0, -2.221, 1.963], [-3.846, -2.221, 1.963], [0.0, -8.883, 4.318], [-1.923, -5.552, 4.318], [-3.846, -8.883, 4.318], [-5.77, -5.552, 4.318], [0.0, -2.221, 4.318], [-3.846, -2.221, 4.318], [-5.77, -7.773, 5.104], [0.0, -4.442, 5.104], [-1.923, -7.773, 5.104], [-3.846, -4.442, 5.104], [-5.77, -1.11, 5.104], [-1.923, -1.11, 5.104], [-0.034, -4.442, 7.444], [-1.915, -7.762, 7.45], [-5.72, -7.778, 7.46], [-1.931, -1.137, 7.466], [-5.818, -1.112, 7.478], [-3.901, -4.412, 7.48], [0.042, -6.675, 8.14], [-3.863, -0.009, 8.188], [-3.81, -6.624, 8.256], [-1.953, -3.362, 8.262], [1.881, -9.989, 8.29], [-5.856, -3.317, 8.285], [0.273, -6.727, 10.446], [-3.83, -0.02, 10.521], [-3.621, -6.681, 10.616], [-1.874, -3.416, 10.632], [-0.107, -0.024, 10.674], [-5.88, -3.244, 10.668], [-3.819, -2.283, 11.308], [-3.88, -8.939, 11.323], [-5.59, -5.494, 11.315], [-1.512, -5.675, 11.406], [-0.099, -8.77, 11.523], [-0.162, -2.19, 11.686], [-3.313, -5.199, 13.144], [-3.92, -0.099, 13.212], [0.722, -4.305, 13.455], [1.679, -9.495, 13.463], [-3.521, -7.917, 13.546], [-4.38, -2.831, 13.543], [-5.729, -6.703, 13.681], [-0.792, -7.221, 13.997], [-1.617, -2.193, 14.184], [-6.313, -1.541, 14.263], [-1.566, -4.667, 15.289], [-0.533, -9.56, 15.477], [-3.17, -6.54, 15.739], [-3.982, -1.535, 15.763], [-4.553, -4.164, 15.945], [-3.518, -9.198, 16.027], [0.8, -5.721, 16.025], [1.508, -8.138, 16.041], [0.422, -3.189, 16.088], [-0.169, -0.695, 16.155], [-0.982, -7.4, 17.477], [-1.933, -2.419, 17.512], [-2.385, -5.121, 17.853], [-3.344, -0.12, 17.912], [-4.93, -6.592, 17.974], [-5.86, -1.609, 17.961], [0.385, -4.429, 18.595], [1.335, -9.413, 18.611], [-4.334, -3.771, 18.702], [-3.376, -8.736, 18.734], [-0.476, -1.839, 19.843], [0.462, -6.837, 19.828], [-2.018, -3.755, 20.142], [-1.08, -8.739, 20.163], [-3.46, -1.383, 20.415], [-2.511, -6.368, 20.417], [-5.241, -5.363, 20.557], [-6.19, -0.365, 20.57], [-5.855, -2.887, 20.598], [-4.905, -7.88, 20.612], [0.066, -4.596, 21.965], [1.004, -9.597, 21.942], [-1.356, -2.317, 22.314], [-0.364, -7.295, 22.339], [-3.851, -3.805, 22.4], [-2.898, -8.783, 22.435], [-6.284, -1.631, 23.077], [-5.303, -6.595, 23.075], [-3.306, -0.955, 23.161], [-2.308, -5.968, 23.163], [-5.218, -9.016, 24.272], [-6.177, -4.032, 24.337]]}, "structure_relaxed_in_r2scan": {"lattice_angstrom": [[-7.693, 0.0, 0.0], [1.923, -9.993, 0.0], [-1.794, 2.028, 42.491]], "species": ["Ga", "Ga", "Hf", "Hf", "Ga", "Ga", "Ga", "Ga", "Hf", "Hf", "Ga", "Hf", "Hf", "Ga", "Hf", "Hf", "Si", "Ga", "Si", "Si", "Si", "Si", "Hf", "Si", "Si", "Si", "Si", "Si", "Si", "Si", "Si", "Si", "Si", "Si", "Si", "Si", "Si", "Si", "Si", "Si", "Si", "Si", "Si", "Si", "Si", "Si", "Si", "Si", "Si", "Si", "Si", "Si", "Si", "Si", "Si", "Si", "Si", "Si", "Si", "Si", "Si", "Si", "Si", "Si", "Si", "Si", "Si", "Si", "Si", "Si", "Si", "Si", "Si", "Si", "Si", "Si", "Si", "Si", "Si", "Si", "Si", "Si", "Si", "Si", "Si", "Si", "Si", "Si", "Si", "Si", "Si", "Si", "Si", "Si", "Si", "Si", "Si", "Si", "Si", "Si", "Si", "Si", "Si", "Si", "Si", "Si", "Si", "Si", "Si", "Si", "Si", "Si", "Si", "Si", "Si", "Si", "Si", "Si", "Si", "Si", "Hf", "Hf", "Hf", "Hf", "Ga", "Ga", "Ga", "Hf", "Hf", "Ga", "Ga", "Ga", "Ga", "Ga", "Hf", "Hf", "Ga", "Ga", "Ga", "Ga", "Hf", "Hf", "Ga", "Ga", "Hf", "Hf", "Hf", "Hf", "Ga", "Ga", "Ga", "Ga", "Ga", "Ga", "Hf", "Hf", "Ga", "Ga", "Ga", "Ga", "Hf", "Hf", "Ga", "Ga", "Hf", "Hf", "Hf", "Hf", "Ga", "Ga", "Ga", "Ga"], "cartesian_positions_angstrom": [[-6.874, -3.002, -17.916], [-5.879, -7.992, -17.801], [0.379, -5.64, -17.565], [-0.629, -0.626, -17.597], [-2.405, -4.67, -17.506], [-2.009, -7.179, -17.455], [-1.423, -9.668, -17.405], [-3.004, -2.197, -17.387], [-4.84, -3.894, -16.066], [-3.78, -8.757, -16.029], [-6.277, -1.511, -15.729], [-0.964, -3.193, -15.654], [0.059, -8.077, -15.58], [-5.187, -6.473, -15.33], [-2.298, -6.005, -15.016], [-3.549, -1.062, -14.889], [0.418, -5.293, -14.789], [-0.752, -0.46, -14.778], [-1.923, -8.476, -13.835], [-3.318, -3.671, -13.806], [-5.574, -8.429, -13.745], [-5.741, -0.163, -13.582], [-6.291, -3.002, -13.399], [-1.322, -2.319, -13.187], [-1.914, -7.813, -11.539], [-0.011, -4.359, -11.477], [-3.76, -4.363, -11.506], [-5.745, -7.802, -11.468], [-5.845, -1.018, -11.321], [-1.913, -1.165, -11.26], [0.011, -6.626, -10.779], [-3.82, -6.639, -10.749], [-5.749, -3.339, -10.604], [-3.854, 0.01, -10.597], [1.873, -9.95, -10.491], [-1.893, -3.361, -10.436], [0.002, -6.658, -8.36], [-3.845, -6.648, -8.339], [-5.759, -3.309, -8.244], [-3.841, 0.007, -8.238], [-0.019, 0.022, -8.171], [-1.937, -3.362, -8.132], [-5.773, -5.558, -7.504], [-3.843, -8.857, -7.47], [-1.918, -5.595, -7.464], [-0.015, -8.845, -7.455], [-0.003, -2.216, -7.45], [-3.85, -2.205, -7.439], [0.0, -2.221, -5.104], [0.0, -8.883, -5.104], [-3.846, -2.221, -5.104], [-3.846, -8.883, -5.104], [-5.77, -5.552, -5.104], [-1.923, -5.552, -5.104], [-5.77, -1.11, -4.318], [-5.77, -7.773, -4.318], [-1.923, -1.11, -4.318], [-1.923, -7.773, -4.318], [-3.846, -4.442, -4.318], [0.0, -4.442, -4.318], [-5.77, -1.11, -1.963], [-5.77, -7.773, -1.963], [-1.923, -1.11, -1.963], [-1.923, -7.773, -1.963], [-3.846, -4.442, -1.963], [0.0, -4.442, -1.963], [-3.846, 0.0, -1.178], [-3.846, -6.662, -1.178], [0.0, 0.0, -1.178], [0.0, -6.662, -1.178], [-1.923, -3.331, -1.178], [-5.77, -3.331, -1.178], [-3.846, 0.0, 1.178], [-3.846, -6.662, 1.178], [0.0, 0.0, 1.178], [0.0, -6.662, 1.178], [-1.923, -3.331, 1.178], [-5.77, -3.331, 1.178], [0.0, -8.883, 1.963], [-1.923, -5.552, 1.963], [-3.846, -8.883, 1.963], [-5.77, -5.552, 1.963], [0.0, -2.221, 1.963], [-3.846, -2.221, 1.963], [0.0, -8.883, 4.318], [-1.923, -5.552, 4.318], [-3.846, -8.883, 4.318], [-5.77, -5.552, 4.318], [0.0, -2.221, 4.318], [-3.846, -2.221, 4.318], [-5.77, -7.773, 5.104], [0.0, -4.442, 5.104], [-1.923, -7.773, 5.104], [-3.846, -4.442, 5.104], [-5.77, -1.11, 5.104], [-1.923, -1.11, 5.104], [-0.032, -4.435, 7.438], [-1.919, -7.753, 7.452], [-5.725, -7.769, 7.454], [-1.931, -1.12, 7.461], [-5.817, -1.105, 7.473], [-3.895, -4.397, 7.477], [0.041, -6.667, 8.149], [-3.866, 0.002, 8.19], [-3.821, -6.609, 8.248], [-1.944, -3.339, 8.252], [1.883, -9.976, 8.286], [-5.855, -3.305, 8.282], [0.265, -6.706, 10.461], [-3.812, 0.01, 10.517], [-3.626, -6.65, 10.597], [-1.854, -3.361, 10.618], [-0.096, -0.002, 10.66], [-5.87, -3.228, 10.661], [-3.811, -2.259, 11.3], [-3.878, -8.894, 11.327], [-5.598, -5.468, 11.346], [-1.541, -5.625, 11.368], [-0.107, -8.747, 11.559], [-0.18, -2.138, 11.76], [-3.266, -5.182, 13.208], [-3.96, -0.08, 13.212], [0.736, -4.293, 13.484], [1.702, -9.503, 13.43], [-3.52, -7.893, 13.56], [-4.392, -2.825, 13.552], [-5.697, -6.674, 13.78], [-0.798, -7.201, 14.021], [-1.651, -2.212, 14.184], [-6.311, -1.526, 14.318], [-1.554, -4.657, 15.378], [-0.551, -9.557, 15.476], [-3.161, -6.531, 15.781], [-3.986, -1.533, 15.777], [-4.55, -4.173, 15.958], [-3.524, -9.181, 16.032], [0.817, -5.728, 16.03], [1.496, -8.15, 16.017], [0.428, -3.176, 16.077], [-0.187, -0.699, 16.147], [-0.95, -7.397, 17.492], [-1.932, -2.415, 17.518], [-2.378, -5.145, 17.889], [-3.346, -0.128, 17.928], [-4.923, -6.611, 17.968], [-5.852, -1.616, 17.95], [0.379, -4.449, 18.618], [1.317, -9.438, 18.622], [-4.324, -3.781, 18.72], [-3.37, -8.754, 18.753], [-0.47, -1.858, 19.874], [0.48, -6.86, 19.853], [-2.009, -3.763, 20.167], [-1.061, -8.748, 20.179], [-3.458, -1.389, 20.434], [-2.509, -6.377, 20.455], [-5.24, -5.392, 20.558], [-6.195, -0.393, 20.563], [-5.836, -2.915, 20.608], [-4.893, -7.916, 20.618], [0.064, -4.616, 21.966], [1.014, -9.615, 21.956], [-1.347, -2.353, 22.367], [-0.36, -7.325, 22.362], [-3.832, -3.85, 22.414], [-2.87, -8.834, 22.43], [-6.275, -1.668, 23.09], [-5.313, -6.644, 23.096], [-3.292, -0.986, 23.181], [-2.308, -6.013, 23.194], [-5.193, -9.062, 24.292], [-6.161, -4.094, 24.324]]}}, {"contact_face": "(110)", "contact_strains_percent": [6.6, -6.6], "area_angstrom2": 89.7, "formula": "Ga39Hf34Si118", "electron_barrier_eV": 0.41, "hole_barrier_eV": 0.71, "interface_energy_J_per_m2": 0.9, "rough_electron_barriers_at_the_semiconductors_upper_and_lower_faces_from_the_field_in_its_middle_eV": [0.48, 0.34], "k_mesh": [4, 4, 1], "largest_force_eV_per_angstrom": 0.044, "relaxation_settled": true, "thickest_mixed_layer_angstrom": 2.2, "contact_atoms": 73, "contact_atoms_over_3.6_angstrom_from_the_semiconductors": 45, "structure_from_the_learned_potential": {"lattice_angstrom": [[-1.923, 9.993, 0.0], [-7.693, -6.662, 0.0], [-2.908, -0.687, 40.621]], "species": ["Ga", "Ga", "Ga", "Ga", "Ga", "Ga", "Ga", "Ga", "Hf", "Hf", "Ga", "Ga", "Hf", "Hf", "Hf", "Hf", "Hf", "Ga", "Ga", "Hf", "Si", "Si", "Si", "Si", "Si", "Si", "Si", "Hf", "Si", "Si", "Si", "Si", "Si", "Si", "Si", "Si", "Si", "Si", "Si", "Si", "Si", "Si", "Si", "Si", "Si", "Si", "Si", "Si", "Si", "Si", "Si", "Si", "Si", "Si", "Si", "Si", "Si", "Si", "Si", "Si", "Si", "Si", "Si", "Si", "Si", "Si", "Si", "Si", "Si", "Si", "Si", "Si", "Si", "Si", "Si", "Si", "Si", "Si", "Si", "Si", "Si", "Si", "Si", "Si", "Si", "Si", "Si", "Si", "Si", "Si", "Si", "Si", "Si", "Si", "Si", "Si", "Si", "Si", "Si", "Si", "Si", "Si", "Si", "Si", "Si", "Si", "Si", "Si", "Si", "Si", "Si", "Si", "Si", "Si", "Si", "Si", "Si", "Si", "Si", "Si", "Si", "Si", "Si", "Si", "Si", "Si", "Si", "Si", "Si", "Si", "Hf", "Si", "Si", "Si", "Si", "Si", "Si", "Si", "Si", "Hf", "Hf", "Si", "Ga", "Hf", "Hf", "Hf", "Ga", "Hf", "Ga", "Hf", "Hf", "Ga", "Ga", "Ga", "Ga", "Ga", "Ga", "Ga", "Ga", "Hf", "Hf", "Ga", "Ga", "Hf", "Hf", "Hf", "Hf", "Ga", "Ga", "Hf", "Hf", "Ga", "Ga", "Ga", "Ga", "Ga", "Ga", "Ga", "Ga", "Hf", "Hf", "Ga", "Ga", "Hf", "Hf", "Hf", "Hf", "Ga", "Ga", "Hf", "Hf"], "cartesian_positions_angstrom": [[-8.47, -2.303, -17.98], [-9.359, 2.732, -17.901], [-2.211, -1.642, -17.569], [-3.179, 3.306, -17.55], [-6.35, -3.69, -17.416], [-7.237, 1.322, -17.41], [-4.882, -1.607, -17.156], [-5.732, 3.358, -17.054], [-5.365, 6.015, -16.535], [-4.27, 1.024, -16.351], [-2.693, 5.386, -16.07], [-1.399, 0.312, -16.029], [-7.388, -0.914, -15.839], [-8.097, 4.16, -15.698], [-1.133, 2.966, -15.519], [-1.998, 7.92, -15.492], [-3.417, -1.424, -14.832], [-6.607, 1.711, -14.806], [-6.098, -3.065, -14.763], [-4.24, 3.587, -14.571], [-2.831, 1.253, -14.019], [-6.119, 5.615, -13.949], [-1.664, 5.073, -13.887], [-5.726, -0.577, -13.804], [-7.847, -5.162, -13.513], [-8.556, 2.725, -13.501], [-1.343, -0.751, -13.356], [-3.747, 6.565, -13.247], [-3.776, 2.202, -11.708], [-5.815, 5.54, -11.542], [-5.763, -1.005, -11.478], [-1.828, 5.474, -11.461], [-7.764, 2.275, -11.336], [-7.68, -4.502, -11.28], [-1.874, -1.153, -11.141], [-5.719, 3.298, -10.765], [-5.756, -3.266, -10.693], [-1.947, 3.28, -10.644], [-3.845, 0.055, -10.636], [-7.694, 0.032, -10.628], [-3.826, 6.547, -10.558], [-9.589, 3.332, -10.342], [-5.753, 3.324, -8.345], [-5.76, -3.309, -8.305], [-1.922, 3.326, -8.276], [-3.848, 0.036, -8.272], [-7.686, -0.001, -8.264], [-3.852, 6.627, -8.204], [-9.6, 3.339, -8.063], [-3.855, -2.197, -7.482], [-7.689, -2.225, -7.478], [-5.773, 1.126, -7.473], [-7.642, 4.465, -7.467], [-3.849, 4.4, -7.464], [-1.911, 7.749, -7.441], [-1.937, 1.129, -7.436], [-7.693, -2.221, -5.104], [-1.923, 7.773, -5.104], [-5.77, 1.11, -5.104], [-7.693, 4.442, -5.104], [-1.923, 1.11, -5.104], [-3.846, 4.442, -5.104], [-3.846, -2.221, -5.104], [-5.77, -1.11, -4.318], [-7.693, 2.221, -4.318], [-3.846, 2.221, -4.318], [-5.77, 5.552, -4.318], [-7.693, -4.442, -4.318], [-1.923, 5.552, -4.318], [-1.923, -1.11, -4.318], [-5.77, -1.11, -1.963], [-7.693, 2.221, -1.963], [-3.846, 2.221, -1.963], [-5.77, 5.552, -1.963], [-7.693, -4.442, -1.963], [-1.923, 5.552, -1.963], [-1.923, -1.11, -1.963], [-3.846, 0.0, -1.178], [-5.77, 3.331, -1.178], [-1.923, 3.331, -1.178], [-3.846, 6.662, -1.178], [-5.77, -3.331, -1.178], [-7.693, 0.0, -1.178], [-1.923, 9.993, -1.178], [-3.846, 0.0, 1.178], [-5.77, 3.331, 1.178], [-1.923, 3.331, 1.178], [-3.846, 6.662, 1.178], [-5.77, -3.331, 1.178], [-7.693, 0.0, 1.178], [-1.923, 9.993, 1.178], [-1.923, 1.11, 1.963], [-3.846, 4.442, 1.963], [-7.693, -2.221, 1.963], [-1.923, 7.773, 1.963], [-3.846, -2.221, 1.963], [-5.77, 1.11, 1.963], [-7.693, 4.442, 1.963], [-1.923, 1.11, 4.318], [-3.846, 4.442, 4.318], [-7.693, -2.221, 4.318], [-1.923, 7.773, 4.318], [-3.846, -2.221, 4.318], [-5.77, 1.11, 4.318], [-7.693, 4.442, 4.318], [-7.693, -4.442, 5.104], [-1.923, 5.552, 5.104], [-5.77, -1.11, 5.104], [-7.693, 2.221, 5.104], [-1.923, -1.11, 5.104], [-3.846, 2.221, 5.104], [-5.77, 5.552, 5.104], [-1.972, -1.083, 7.419], [-7.721, 2.216, 7.436], [-5.775, -1.091, 7.438], [-5.761, 5.502, 7.459], [-7.716, -4.402, 7.48], [-1.971, 5.531, 7.52], [-3.853, 2.196, 7.518], [-0.042, 0.028, 8.158], [-5.734, -3.323, 8.17], [-7.724, -0.004, 8.196], [-3.885, 6.71, 8.223], [-5.804, 3.262, 8.317], [-3.874, -0.038, 8.34], [-1.929, 3.326, 8.425], [-5.046, -3.076, 10.385], [-0.384, 0.147, 10.443], [-7.314, 0.332, 10.472], [-4.523, 6.956, 10.478], [-3.495, 1.337, 10.624], [-6.138, 2.48, 10.588], [-1.742, 3.637, 10.828], [-5.242, -0.672, 11.182], [-2.262, -0.861, 11.4], [-3.352, 5.228, 11.663], [-7.021, 5.013, 11.787], [-7.676, -4.76, 11.888], [-8.918, 0.054, 12.098], [-7.16, -2.161, 12.37], [-8.182, 2.648, 12.402], [-5.251, 2.012, 12.796], [-4.358, -2.955, 13.044], [-2.538, 2.666, 13.292], [-3.479, 7.527, 13.376], [-3.915, -0.24, 13.555], [-1.077, 0.337, 13.685], [-4.953, 4.612, 13.794], [-2.008, 5.278, 13.958], [-7.286, 0.36, 14.343], [-6.391, -4.688, 14.352], [-5.93, -1.928, 14.928], [-6.928, 3.041, 14.975], [-9.335, 2.094, 15.347], [-4.755, 1.712, 15.35], [-8.317, -2.988, 15.398], [-3.83, -3.364, 15.495], [-2.354, -1.231, 15.783], [-3.269, 3.779, 15.853], [-2.809, 6.423, 16.393], [-1.84, 1.374, 16.334], [-7.666, -0.959, 16.798], [-8.618, 4.037, 16.823], [-4.768, -0.468, 17.121], [-5.729, 4.488, 17.175], [-7.152, 1.642, 17.48], [-6.188, -3.338, 17.489], [-4.248, 2.262, 17.788], [-3.294, -2.691, 17.832], [-1.853, 3.981, 18.246], [-2.828, 8.984, 18.24], [-1.42, 6.722, 18.844], [-0.468, 1.708, 18.828], [-2.885, 0.673, 19.251], [-3.838, 5.674, 19.246], [-6.978, -1.355, 19.235], [-7.949, 3.623, 19.249], [-5.528, 0.734, 19.64], [-6.483, 5.741, 19.647], [-5.057, 3.359, 20.23], [-4.1, -1.627, 20.274], [-2.181, 2.668, 20.712], [-3.146, 7.687, 20.723], [-6.984, -3.498, 20.979], [-7.951, 1.498, 21.014], [-1.689, 5.308, 21.333], [-0.696, 0.315, 21.382], [-6.527, -0.72, 21.682], [-7.443, 4.261, 21.669], [-4.107, 0.942, 22.084], [-5.045, 5.96, 22.095]]}, "structure_relaxed_in_r2scan": {"lattice_angstrom": [[-1.923, 9.993, 0.0], [-7.693, -6.662, 0.0], [-2.964, -0.696, 40.588]], "species": ["Ga", "Ga", "Ga", "Ga", "Ga", "Ga", "Ga", "Ga", "Hf", "Hf", "Ga", "Ga", "Hf", "Hf", "Hf", "Hf", "Hf", "Ga", "Ga", "Hf", "Si", "Si", "Si", "Si", "Si", "Si", "Si", "Hf", "Si", "Si", "Si", "Si", "Si", "Si", "Si", "Si", "Si", "Si", "Si", "Si", "Si", "Si", "Si", "Si", "Si", "Si", "Si", "Si", "Si", "Si", "Si", "Si", "Si", "Si", "Si", "Si", "Si", "Si", "Si", "Si", "Si", "Si", "Si", "Si", "Si", "Si", "Si", "Si", "Si", "Si", "Si", "Si", "Si", "Si", "Si", "Si", "Si", "Si", "Si", "Si", "Si", "Si", "Si", "Si", "Si", "Si", "Si", "Si", "Si", "Si", "Si", "Si", "Si", "Si", "Si", "Si", "Si", "Si", "Si", "Si", "Si", "Si", "Si", "Si", "Si", "Si", "Si", "Si", "Si", "Si", "Si", "Si", "Si", "Si", "Si", "Si", "Si", "Si", "Si", "Si", "Si", "Si", "Si", "Si", "Si", "Si", "Si", "Si", "Si", "Si", "Hf", "Si", "Si", "Si", "Si", "Si", "Si", "Si", "Si", "Hf", "Hf", "Si", "Ga", "Hf", "Hf", "Hf", "Ga", "Hf", "Ga", "Hf", "Hf", "Ga", "Ga", "Ga", "Ga", "Ga", "Ga", "Ga", "Ga", "Hf", "Hf", "Ga", "Ga", "Hf", "Hf", "Hf", "Hf", "Ga", "Ga", "Hf", "Hf", "Ga", "Ga", "Ga", "Ga", "Ga", "Ga", "Ga", "Ga", "Hf", "Hf", "Ga", "Ga", "Hf", "Hf", "Hf", "Hf", "Ga", "Ga", "Hf", "Hf"], "cartesian_positions_angstrom": [[-8.445, -2.322, -17.958], [-9.332, 2.743, -17.882], [-2.171, -1.668, -17.556], [-3.146, 3.284, -17.533], [-6.317, -3.695, -17.43], [-7.209, 1.339, -17.39], [-4.842, -1.618, -17.141], [-5.701, 3.359, -17.045], [-5.332, 6.005, -16.487], [-4.27, 1.005, -16.353], [-2.68, 5.357, -15.984], [-1.398, 0.312, -16.033], [-7.4, -0.918, -15.84], [-8.053, 4.161, -15.696], [-1.1, 2.949, -15.497], [-2.03, 7.919, -15.482], [-3.408, -1.43, -14.804], [-6.587, 1.706, -14.794], [-6.061, -3.057, -14.834], [-4.26, 3.555, -14.517], [-2.814, 1.226, -14.053], [-6.137, 5.657, -13.936], [-1.685, 4.935, -13.815], [-5.733, -0.594, -13.814], [-7.836, -5.183, -13.508], [-8.524, 2.708, -13.507], [-1.322, -0.73, -13.389], [-3.73, 6.524, -13.285], [-3.812, 2.254, -11.73], [-5.832, 5.542, -11.559], [-5.764, -1.004, -11.472], [-1.823, 5.468, -11.452], [-7.778, 2.28, -11.322], [-7.699, -4.505, -11.276], [-1.896, -1.154, -11.171], [-5.742, 3.316, -10.737], [-5.772, -3.274, -10.689], [-1.97, 3.279, -10.636], [-3.847, 0.083, -10.662], [-7.698, 0.035, -10.623], [-3.828, 6.551, -10.572], [-9.62, 3.328, -10.343], [-5.776, 3.325, -8.33], [-5.776, -3.304, -8.303], [-1.933, 3.324, -8.272], [-3.857, 0.037, -8.288], [-7.696, 0.003, -8.262], [-3.866, 6.625, -8.212], [-9.615, 3.338, -8.063], [-3.864, -2.195, -7.488], [-7.701, -2.22, -7.479], [-5.78, 1.124, -7.472], [-7.657, 4.47, -7.461], [-3.861, 4.402, -7.462], [-1.923, 7.746, -7.443], [-1.951, 1.126, -7.436], [-7.693, -2.221, -5.104], [-1.923, 7.773, -5.104], [-5.77, 1.11, -5.104], [-7.693, 4.442, -5.104], [-1.923, 1.11, -5.104], [-3.846, 4.442, -5.104], [-3.846, -2.221, -5.104], [-5.77, -1.11, -4.318], [-7.693, 2.221, -4.318], [-3.846, 2.221, -4.318], [-5.77, 5.552, -4.318], [-7.693, -4.442, -4.318], [-1.923, 5.552, -4.318], [-1.923, -1.11, -4.318], [-5.77, -1.11, -1.963], [-7.693, 2.221, -1.963], [-3.846, 2.221, -1.963], [-5.77, 5.552, -1.963], [-7.693, -4.442, -1.963], [-1.923, 5.552, -1.963], [-1.923, -1.11, -1.963], [-3.846, 0.0, -1.178], [-5.77, 3.331, -1.178], [-1.923, 3.331, -1.178], [-3.846, 6.662, -1.178], [-5.77, -3.331, -1.178], [-7.693, 0.0, -1.178], [-1.923, 9.993, -1.178], [-3.846, 0.0, 1.178], [-5.77, 3.331, 1.178], [-1.923, 3.331, 1.178], [-3.846, 6.662, 1.178], [-5.77, -3.331, 1.178], [-7.693, 0.0, 1.178], [-1.923, 9.993, 1.178], [-1.923, 1.11, 1.963], [-3.846, 4.442, 1.963], [-7.693, -2.221, 1.963], [-1.923, 7.773, 1.963], [-3.846, -2.221, 1.963], [-5.77, 1.11, 1.963], [-7.693, 4.442, 1.963], [-1.923, 1.11, 4.318], [-3.846, 4.442, 4.318], [-7.693, -2.221, 4.318], [-1.923, 7.773, 4.318], [-3.846, -2.221, 4.318], [-5.77, 1.11, 4.318], [-7.693, 4.442, 4.318], [-7.693, -4.442, 5.104], [-1.923, 5.552, 5.104], [-5.77, -1.11, 5.104], [-7.693, 2.221, 5.104], [-1.923, -1.11, 5.104], [-3.846, 2.221, 5.104], [-5.77, 5.552, 5.104], [-1.962, -1.084, 7.421], [-7.704, 2.199, 7.437], [-5.755, -1.106, 7.44], [-5.744, 5.498, 7.462], [-7.705, -4.401, 7.484], [-1.962, 5.52, 7.51], [-3.837, 2.181, 7.507], [-0.022, 0.026, 8.147], [-5.715, -3.341, 8.184], [-7.71, -0.026, 8.2], [-3.862, 6.712, 8.232], [-5.778, 3.244, 8.324], [-3.862, -0.043, 8.34], [-1.918, 3.323, 8.434], [-5.007, -3.104, 10.396], [-0.264, 0.185, 10.433], [-7.357, 0.224, 10.49], [-4.498, 6.979, 10.487], [-3.527, 1.37, 10.615], [-6.148, 2.359, 10.576], [-1.759, 3.691, 10.842], [-5.215, -0.701, 11.149], [-2.164, -0.8, 11.412], [-3.494, 5.153, 11.684], [-6.939, 4.998, 11.842], [-7.663, -4.713, 11.87], [-8.932, 0.049, 12.137], [-7.143, -2.144, 12.323], [-8.187, 2.622, 12.37], [-5.292, 2.01, 12.809], [-4.38, -2.932, 13.048], [-2.571, 2.634, 13.281], [-3.499, 7.512, 13.361], [-3.928, -0.239, 13.564], [-1.072, 0.341, 13.653], [-4.985, 4.627, 13.826], [-2.045, 5.24, 13.925], [-7.284, 0.36, 14.339], [-6.441, -4.68, 14.315], [-5.964, -1.937, 14.916], [-6.96, 3.06, 14.981], [-9.362, 2.096, 15.337], [-4.8, 1.714, 15.37], [-8.34, -2.989, 15.416], [-3.906, -3.325, 15.506], [-2.363, -1.252, 15.777], [-3.268, 3.757, 15.849], [-2.828, 6.398, 16.357], [-1.863, 1.349, 16.292], [-7.666, -0.957, 16.784], [-8.626, 4.036, 16.798], [-4.76, -0.475, 17.097], [-5.72, 4.489, 17.14], [-7.166, 1.631, 17.505], [-6.217, -3.341, 17.522], [-4.276, 2.257, 17.792], [-3.317, -2.696, 17.838], [-1.87, 3.969, 18.24], [-2.851, 8.968, 18.224], [-1.459, 6.715, 18.818], [-0.494, 1.697, 18.808], [-2.89, 0.672, 19.229], [-3.856, 5.663, 19.23], [-7.012, -1.314, 19.238], [-7.968, 3.647, 19.235], [-5.513, 0.733, 19.626], [-6.472, 5.736, 19.652], [-5.077, 3.353, 20.227], [-4.101, -1.636, 20.26], [-2.188, 2.659, 20.684], [-3.165, 7.667, 20.701], [-6.978, -3.498, 20.936], [-7.954, 1.484, 20.965], [-1.723, 5.296, 21.351], [-0.715, 0.296, 21.364], [-6.539, -0.722, 21.694], [-7.463, 4.255, 21.671], [-4.109, 0.933, 22.072], [-5.045, 5.941, 22.116]]}}], "notes_on_the_results": {"notes": ["in 2 of its 4 cells the two crystals have mixed, so the interface isn't abrupt: the barrier there is that of the mixed layer found, and not of the contact's own crystal and face, and the interface energy includes the heat of that reaction, as far as this thin cell and short search let it go", "the search could add or remove atoms at the chemical potentials given, as if from a reservoir, and the interface energy includes what that gained; had the two crystals been their only source, with pure elements left over, the same cells would give 1.29 J/m², or less if those elements reacted in turn"]}, "run_times": ["structure search with the learned potential PET-MAD, 8 runs (166 to 220 atoms): 839 to 1,317 s each on 16 vCPUs (AMD EPYC, Intel Xeon).", "r²SCAN relaxation in our DFT code, 4 runs (172 to 214 atoms): 148 to 614 s each on 16 vCPUs (AMD EPYC).", "r²SCAN single point in our DFT code (214 atoms): 1,438 s on 60 vCPUs (AMD EPYC).", "r²SCAN single point in our DFT code, 2 runs (191 to 204 atoms): 205 to 328 s each on 60 vCPUs (AMD EPYC).", "r²SCAN single point in our DFT code (172 atoms): 491 s on 16 vCPUs (Intel Xeon)."]}